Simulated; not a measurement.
{"formula": "KCaCuH4", "space_group": "P2_1/m", "property": "relaxed structure and formation energy", "method": {"name": "r²SCAN", "program": "dft", "known_error": "On compounds other than oxides and halides in our tests, it missed measured formation enthalpies by 0.06 eV per atom and volumes by 1.6% on average. Its competing phases and elements may have used any of our builds. Put on one zero, their energies agreed within 0.13 meV per atom in nine of ten, but about one magnetic run in fifty ended in another state."}, "notes": ["A learned potential took the relaxation's first steps, and DFT finished it. No distortion of lower symmetry was looked for, except any that an order of spins or orbitals brings, so the crystal may be unstable against one.", "The hull is built from a list of measured and predicted phases of these elements, in the same method. Most of those were relaxed by a learned potential and then loosely by DFT, which in a few left the potential's cell as it was.", "In our tests the cohesive energies of 22 transition metals missed by 0.4 eV per atom on average, and a compound carries its elements' errors in proportion.", "The formation energy leaves out zero-point energy, which matters with so much hydrogen.", "A label such as H1 counts that element's sites, in the structure's order.", "The formation energy is relative to bcc K, fcc Ca, fcc Cu and H₂ molecules.", "Our list of phases has no other structure of this formula, so none was compared.", "The gap in r²SCAN is typically 20 to 30% too narrow, by our tests."], "structure": {"cell": {"a": 5.214, "b": 5.3, "c": 7.406, "beta": 97.08}, "sites": [["K", "2e", 0.2386, 0.25, 0.3994], ["Ca", "2e", 0.7194, 0.25, 0.9801], ["Cu", "2e", 0.2002, 0.25, 0.8153], ["H", "2e", 0.1888, 0.25, 0.033], ["H", "2e", 0.9155, 0.25, 0.7058], ["H", "4f", 0.3814, 0.0119, 0.7792]], "relaxed_in": "r²SCAN", "before_relaxation": {"source": "a calculated one from the Alexandria database", "space_group": "P2_1/m", "cell": {"a": 5.247, "b": 5.325, "c": 7.471, "beta": 96.42}, "sites": [["K", "2e", 0.2365, 0.25, 0.3965], ["Ca", "2e", 0.7184, 0.25, 0.9792], ["Cu", "2e", 0.2011, 0.25, 0.8147], ["H", "2e", 0.1861, 0.25, 0.0332], ["H", "2e", 0.9171, 0.25, 0.7053], ["H", "4f", 0.387, 0.0104, 0.7825]]}}, "values": {"formation_energy_eV_per_atom": -0.425, "energy_above_hull_meV_per_atom": 0, "cohesive_energy_eV_per_atom": 2.73, "band_gap_eV": 2.93, "gap_is_direct": false, "least_direct_gap_eV": 2.97, "density_g_per_cm3": 2.4, "volume_Å3_per_atom": 14.51, "magnetic_order": "none", "dimensions_of_bonding": 3, "is_polar": false, "nearest_neighbours_Å": {"Cu–H": 1.6, "Ca–H": 2.37, "K–H": 2.69}, "neighbours": {"K": "8 H at 2.69 to 3.09 Å", "Ca": "9 H at 2.37 to 2.84 Å and 1 Cu at 2.83 Å", "Cu": "4 H (1 at 1.60 and 3 at 1.62 Å) [CuH₄ tetrahedron, angles 103 to 116°]", "H1": "1 Cu at 1.62 Å, 4 Ca (1 at 2.43, 2 at 2.70 and 1 at 2.84 Å) and 1 K at 2.69 Å", "H2": "1 Cu at 1.60 Å, 1 Ca at 2.38 Å and 3 K (2 at 2.85 and 1 at 2.99 Å)", "H3": "1 Cu at 1.62 Å, 2 Ca at 2.37 and 2.50 Å and 2 K at 2.87 and 3.09 Å"}, "shortest_distances_of_other_pairs_Å": {"K–Cu": 3.11, "Ca–Ca": 3.54, "K–Ca": 3.86, "K–K": 3.96}, "lowest_mixture_of_other_formulas": [{"formula": "KCuH2", "space_group": "C2/m", "share_of_atoms": 0.571, "formation_energy_eV_per_atom": -0.199, "structure_is_by_analogy": true}, {"formula": "CaH2", "space_group": "Pnma", "share_of_atoms": 0.429, "formation_energy_eV_per_atom": -0.673, "structure_is_from": "the Materials Project"}], "energy_above_that_mixture_meV_per_atom": -23}, "notes_on_the_results": {"notes": ["Through its 9 H, Ca shares faces with 2 Ca and 1 Cu, edges with 2 Ca and 3 Cu, and corners with 4 Ca. Through its 4 H, Cu shares a face with 1 Ca, and edges with 3 Ca. That count leaves out K.", "The relaxed crystal is itself among the listed phases, one from Alexandria.", "No moments survive from a start with parallel spins.", "The band gap is indirect, from a point near k = (0.4, 0.2, 0) to a point near k = (0.36, 0.33, −0.03). At their nearest, the two edges' k-points lie 0.16 Å⁻¹ apart. The least direct gap lies at a point near k = (0.35, 0.31, −0.03). Here k is in the reciprocal axes of the conventional cell."]}, "run_times": {"relaxation_and_ground_state": ["The learned potential PET-MAD, first guess at the structure, which DFT may not use (14 atoms): 14 s on 4 vCPUs (AMD EPYC).", "r²SCAN single point, 2 runs (14 atoms): 10 s (48 k-points, spin-polarised) and 16 s (200 k-points) on 4 vCPUs (AMD EPYC).", "r²SCAN relaxation (14 atoms, 48 k-points, 5 steps): 8 s on 16 vCPUs (AMD EPYC).", "r²SCAN single point with band energies (14 atoms, 48 k-points, bands at 122 k-points): 7 s on 16 vCPUs (AMD EPYC).", "r²SCAN single point with band energies, 2 runs (14 atoms, 48 k-points): 9 s (bands at 17 k-points) and 10 s (bands at 28 k-points) on 4 vCPUs (AMD EPYC).", "Together these used 7.9 vCPU-minutes."]}}